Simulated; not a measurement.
{"material": "NiAl(110) on TiO₂-ended BaTiO₃(001) (cubic perovskite structure)", "family": "metal films on oxides and halides", "design": {"metal": "NiAl(110)", "substrate": "BaTiO3(001):TiO2"}, "interface": "NiAl(110) on TiO₂-ended BaTiO₃(001) (cubic perovskite structure)", "metal_structure": "caesium chloride", "model": "A clean film on a clean face, at 0 K. It is strained to a common cell with at least six of its atoms to a layer, and never to a smaller one or a multiple of that, even where the two lattices match, so it usually meets the face at many different sites. The work of adhesion is the work to part them, or twice the metal's surface energy if that is less. The contact angle follows from it by the Young–Dupré equation.", "method": "r²SCAN+rVV10 with PAW at 450 eV, in the DFT code. The learned potential PET-MAD searched for the face's reconstruction and the film's placing, and DFT relaxed the lowest that it found, with the ceramic's lower half held and the film's outer layers rigid. There is no dipole correction. Each material's crystal and surface energy, and an insulator's band edges, were calculated once beforehand, and aren't among this design's timed runs.", "check_against_measurements": {"summary": "The work of adhesion was compared with published wetting, mostly read at second hand (Harding 1970, Ogino 1973, Li 1992, Gladkikh 2015, and others). Nearly all is of liquid drops, whose works were divided by 0.78, the median ratio of the liquids' measured tensions to the calculated surface energies. On 46 pairs, changes were 0.73 J/m² off, against 0.84 for predicting none, but changes of substrate alone were no better than predicting none, and Fe, Co and Ni on silica came out about 1 J/m² too low. So the least change is supported only for a change of metal. A single contact angle, fitted to all pairs, does better, at 0.60. Pairs that reacted in the laboratory were left out, though some are allowed here, such as Ti on MgO. The angle was not scored, and the height and the barrier are unchecked. Three pairs that were found later, on Y₂O₃ and BaTiO₃, were missed by 0.4 to 0.6 J/m², and leave those figures nearly as they are. Only 16 of the listed crystals were compared, so the rest are unchecked, as are films of Sb, Bi and compounds.", "properties": {"work of adhesion": {"bar": "missed, with an error in a change of 0.73 J/m² where at most 0.45 was allowed, and 73% of signs right where 80% were needed", "least_change_taken_as_resolved": "0.8 J/m²"}}, "failed": {"a work of adhesion's change between two substrates": "an error in a change of 0.68 J/m², against a bar of 0.45 and 0.60 for predicting no change"}}, "warnings": ["A barrier below about 1 eV may be no barrier at all, since r²SCAN's Fermi level stops near its own conduction edge, which lies up to 0.8 eV below HSE06's.", "There is no Hubbard U, and no spin unless the metal is a magnet, so electrons that pass to the oxide's cations are poorly described.", "The film is perfectly ordered, and none of its elements is let gather at a face. Its contact angle is only formal."], "caution": "Some of these results are doubtful; see the notes after them.", "work_of_adhesion_J_per_m2": 1.54, "work_to_part_J_per_m2": 1.54, "work_to_part_before_sides_relax_J_per_m2": 2.49, "work_to_part_by_PET_MAD_J_per_m2": 1.11, "given_back_as_sides_relax_J_per_m2": {"film": 0.19, "ceramic": 0.77}, "contact_angle_degrees": 103, "metal_surface_energy_J_per_m2": 2.0, "ceramic_surface_energy_mean_of_both_faces_J_per_m2": 1.28, "first_layer_above_highest_ceramic_atom_angstrom": 2.02, "first_layer_to_nearest_ceramic_atom": {"Al–Ba": {"least_angstrom": 4.4, "mean_angstrom": 4.46, "film_atoms": 4, "film_atoms_near_the_least": 4, "near_means_within_angstrom": 0.35}, "Al–O": {"least_angstrom": 1.89, "mean_angstrom": 1.9, "film_atoms": 4, "film_atoms_near_the_least": 4, "near_means_within_angstrom": 0.35}, "Al–Ti": {"least_angstrom": 2.82, "mean_angstrom": 2.89, "film_atoms": 4, "film_atoms_near_the_least": 4, "near_means_within_angstrom": 0.35}, "Ni–Ba": {"least_angstrom": 4.52, "mean_angstrom": 4.83, "film_atoms": 4, "film_atoms_near_the_least": 3, "near_means_within_angstrom": 0.35}, "Ni–O": {"least_angstrom": 3.03, "mean_angstrom": 3.07, "film_atoms": 4, "film_atoms_near_the_least": 4, "near_means_within_angstrom": 0.35}, "Ni–Ti": {"least_angstrom": 2.44, "mean_angstrom": 2.92, "film_atoms": 4, "film_atoms_near_the_least": 1, "near_means_within_angstrom": 0.35}}, "in_the_top_angstrom_of_a_cell_of_the_bare_face": "2 O and 1 Ti", "area_angstrom2": 47.6, "film_principal_strains": [0.0454, -0.0144], "angle_as_laid_between_film_shortest_in_plane_bond_and_face_shortest_repeat_degrees": 11.3, "k_mesh": [5, 3, 1], "electron_barrier_with_HSE06_edges_eV": -0.07, "ceramic_HSE06_gap_on_its_mesh_eV": 3.25, "barrier_range_over_the_middle_atoms_eV": 0.68, "barrier_definition": "The bulk's HSE06 conduction edge, lined up on the electrostatic potential at the slab's middle atoms, less the slab's r²SCAN+rVV10 Fermi level. The range is the span of those atoms' line-ups. That span is between single sites of a thin, relaxed slab, and isn't the mean's error. In 173 test designs the innermost atoms alone moved the mean by at most about 0.25 eV.", "bulk_HSE06_and_r2SCAN_edges_seconds_on_16_CPUs": 14, "crystals": ["NiAl is indexed in Pm-3m, with a = 2.857 Å, as DFT relaxed it. It started from the Crystallography Open Database's entry 9008802, which PET-MAD relaxed first."], "structure_relaxed_by_PET_MAD": {"cell_angstrom": [[3.982, 3.982, 0.0], [-7.965, 3.982, 0.0], [0.0, 0.0, 29.397]], "elements": ["Ba", "Ba", "Ba", "O", "O", "O", "Ti", "Ti", "Ti", "O", "O", "O", "O", "O", "O", "Ba", "Ba", "Ba", "O", "O", "O", "Ti", "Ti", "Ti", "O", "O", "O", "O", "O", "O", "Ba", "Ba", "Ba", "O", "O", "O", "Ti", "Ti", "Ti", "O", "O", "O", "O", "O", "O", "Al", "Al", "Al", "Al", "Ni", "Ni", "Ni", "Ni", "Al", "Al", "Al", "Al", "Ni", "Ni", "Ni", "Ni", "Al", "Al", "Al", "Al", "Ni", "Ni", "Ni", "Ni", "Al", "Al", "Al", "Al", "Ni", "Ni", "Ni", "Ni"], "positions_angstrom": [[-3.976, 3.989, 5.522], [0.006, 0.007, 5.522], [0.006, 3.989, 5.522], [-1.995, 5.97, 5.5], [1.987, 1.987, 5.5], [-1.995, 1.987, 5.5], [-1.978, 5.988, 7.386], [2.004, 2.006, 7.386], [-1.978, 2.006, 7.386], [-3.99, 5.969, 7.413], [-0.008, 1.987, 7.413], [-0.008, 5.969, 7.413], [-1.995, 3.974, 7.413], [-5.978, 3.974, 7.413], [1.987, 3.974, 7.413], [-3.982, 3.982, 9.457], [0.0, 0.0, 9.457], [-0.0, 3.982, 9.457], [-1.991, 5.974, 9.457], [1.991, 1.991, 9.457], [-1.991, 1.991, 9.457], [-2.046, 5.929, 11.405], [1.956, 1.959, 11.313], [-2.039, 1.94, 11.404], [-3.968, 6.011, 11.468], [0.071, 2.004, 11.476], [-3.934, 2.003, 11.481], [-1.975, 4.026, 11.481], [-5.956, 4.05, 11.476], [2.032, 3.993, 11.469], [-4.058, 4.033, 13.434], [-3.993, 7.952, 13.585], [0.05, 3.906, 13.434], [-2.054, 6.071, 13.45], [2.04, 2.041, 13.827], [-1.893, 1.927, 13.452], [-1.922, 5.79, 15.327], [-6.047, 5.902, 15.706], [-2.175, 2.058, 15.326], [-3.783, 5.958, 15.803], [0.011, 2.134, 15.774], [-3.975, 2.022, 15.214], [-1.962, 3.988, 15.216], [-5.832, 3.991, 15.774], [1.979, 4.18, 15.804], [-6.319, 8.455, 17.658], [-9.385, 11.594, 17.61], [-4.328, 10.521, 17.613], [-11.448, 9.6, 17.655], [-5.877, 6.062, 18.162], [-8.897, 9.106, 17.916], [-3.865, 8.073, 18.118], [-6.818, 11.007, 17.918], [-4.853, 7.079, 19.962], [-7.854, 10.05, 19.856], [-2.895, 9.037, 19.971], [-9.848, 8.062, 19.855], [-7.379, 7.573, 19.787], [-10.339, 10.543, 19.804], [-5.373, 9.56, 19.804], [-8.344, 12.52, 19.786], [-6.365, 8.556, 21.877], [-9.352, 11.542, 21.877], [-4.374, 10.547, 21.877], [-11.343, 9.551, 21.877], [-5.868, 6.067, 21.877], [-8.854, 9.054, 21.877], [-3.876, 8.058, 21.877], [-6.863, 11.045, 21.877], [-4.872, 7.062, 23.897], [-7.859, 10.049, 23.897], [-2.881, 9.054, 23.897], [-9.85, 8.058, 23.897], [-7.361, 7.56, 23.897], [-10.348, 10.547, 23.897], [-5.37, 9.551, 23.897], [-8.356, 12.538, 23.897]]}, "structure_relaxed_by_DFT": {"cell_angstrom": [[3.982, 3.982, 0.0], [-7.965, 3.982, 0.0], [0.0, 0.0, 29.397]], "elements": ["Ba", "Ba", "Ba", "O", "O", "O", "Ti", "Ti", "Ti", "O", "O", "O", "O", "O", "O", "Ba", "Ba", "Ba", "O", "O", "O", "Ti", "Ti", "Ti", "O", "O", "O", "O", "O", "O", "Ba", "Ba", "Ba", "O", "O", "O", "Ti", "Ti", "Ti", "O", "O", "O", "O", "O", "O", "Al", "Al", "Al", "Al", "Ni", "Ni", "Ni", "Ni", "Al", "Al", "Al", "Al", "Ni", "Ni", "Ni", "Ni", "Al", "Al", "Al", "Al", "Ni", "Ni", "Ni", "Ni", "Al", "Al", "Al", "Al", "Ni", "Ni", "Ni", "Ni"], "positions_angstrom": [[-3.976, 3.989, 5.522], [0.006, 0.007, 5.522], [0.006, 3.989, 5.522], [-1.995, 5.97, 5.5], [1.987, 1.987, 5.5], [-1.995, 1.987, 5.5], [-1.978, 5.988, 7.386], [2.004, 2.006, 7.386], [-1.978, 2.006, 7.386], [-3.99, 5.969, 7.413], [-0.008, 1.987, 7.413], [-0.008, 5.969, 7.413], [-1.995, 3.974, 7.413], [-5.978, 3.974, 7.413], [1.987, 3.974, 7.413], [-3.982, 3.982, 9.457], [0.0, 0.0, 9.457], [0.0, 3.982, 9.457], [-1.991, 5.974, 9.457], [1.991, 1.991, 9.457], [-1.991, 1.991, 9.457], [-2.02, 5.954, 11.394], [1.973, 1.975, 11.332], [-2.014, 1.966, 11.396], [-3.979, 5.995, 11.453], [0.049, 1.99, 11.454], [-3.957, 1.995, 11.481], [-1.985, 4.004, 11.48], [-5.972, 4.027, 11.453], [2.015, 3.981, 11.453], [-4.062, 4.045, 13.414], [-4.0, 7.947, 13.566], [0.065, 3.9, 13.415], [-2.064, 6.093, 13.437], [2.036, 2.031, 13.765], [-1.87, 1.917, 13.437], [-1.919, 5.796, 15.289], [-6.054, 5.89, 15.688], [-2.168, 2.061, 15.293], [-3.782, 5.938, 15.783], [-0.007, 2.111, 15.755], [-3.973, 2.015, 15.151], [-1.964, 3.99, 15.151], [-5.849, 3.971, 15.755], [1.959, 4.179, 15.782], [-6.321, 8.443, 17.622], [-9.388, 11.588, 17.578], [-4.335, 10.517, 17.579], [-11.462, 9.601, 17.622], [-5.884, 6.056, 18.117], [-8.901, 9.102, 17.898], [-3.863, 8.077, 18.083], [-6.82, 11.003, 17.898], [-4.86, 7.077, 19.918], [-7.857, 10.048, 19.822], [-2.895, 9.042, 19.933], [-9.854, 8.062, 19.822], [-7.394, 7.583, 19.752], [-10.347, 10.55, 19.754], [-5.371, 9.555, 19.755], [-8.337, 12.508, 19.751], [-6.367, 8.555, 21.833], [-9.354, 11.542, 21.833], [-4.376, 10.546, 21.833], [-11.345, 9.551, 21.833], [-5.869, 6.066, 21.833], [-8.856, 9.053, 21.833], [-3.878, 8.057, 21.833], [-6.865, 11.044, 21.833], [-4.874, 7.062, 23.853], [-7.86, 10.049, 23.853], [-2.882, 9.053, 23.853], [-9.852, 8.057, 23.853], [-7.363, 7.56, 23.853], [-10.349, 10.546, 23.853], [-5.371, 9.551, 23.853], [-8.358, 12.538, 23.853]]}, "notes_on_the_results": {"known_limit": "The size of a negative barrier is unsure. Such a value says only that this method finds no barrier, with r²SCAN+rVV10's Fermi level above even HSE06's bulk conduction edge. Electrons can then enter the ceramic and bend its bands over 1 to 3 nm, so the value depends on the depth at which it's read, which here is the middle of a thin slab. On TiO₂ and titanates, and less so on NaTaO₃ and WO₃, a negative value may come more from the line-up than from bending, as it depends on which atoms place the edge. Which atoms place the edge correctly wasn't established.", "warnings": ["The ceramic's top, from which the height is taken, is at its highest O, and 0.33 Å above the bare face's. Of the atoms in its outer 1 Å, 4 of 6 O have risen by 0.31 to 0.33 Å, 1 of 3 Ti has risen by 0.37 Å and 2 of 6 O have sunk by 0.30 Å. The rest have kept their heights within 0.1 Å."]}, "run_times": ["search of a film's placings with PET-MAD (77 atoms): 98 s on 16 vCPUs (AMD EPYC).", "r²SCAN+rVV10 relaxation of a slab, 5 runs (32 to 77 atoms): 57 to 420 s each on 16 vCPUs (AMD EPYC, Intel Xeon).", "r²SCAN+rVV10 levels of a slab (77 atoms): 35 s on 16 vCPUs (AMD EPYC)."]}